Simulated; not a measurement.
{"formula": "K2EuSiSe5", "space_group": "P2_1/c", "property": "relaxed structure and formation energy", "method": {"name": "r²SCAN+rVV10", "program": "dft", "known_error": "On compounds with a large volume per atom in our tests, it missed measured formation enthalpies by 0.06 eV per atom and volumes by 1.7% on average. Its competing phases and elements may have used any of our builds. Put on one zero, their energies agreed within 0.13 meV per atom in nine of ten, but about one magnetic run in fifty ended in another state."}, "notes": ["The hull is built from a list of measured and predicted phases of these elements, in the same method. Most of those were relaxed by a learned potential and then loosely by DFT, which in a few left the potential's cell as it was.", "A label such as K1 counts that element's sites, in the structure's order.", "Our list of phases has no other structure of this formula, so none was compared.", "r²SCAN can make the volume of a compound of divalent Eu 5% too small.", "r²SCAN+rVV10 can choose the wrong magnetic order, or give one to a crystal that really has none."], "caution": "Some of these results are doubtful; see the notes after them.", "structure": {"cell": {"a": 11.621, "b": 9.776, "c": 8.822, "beta": 91.28}, "sites": [["K", "4e", 0.0535, 0.1985, 0.0364], ["K", "4e", 0.196, 0.5555, 0.8681], ["Eu", "4e", 0.4855, 0.2308, 0.1004], ["Si", "4e", 0.2525, 0.02, 0.792], ["Se", "4e", 0.0739, 0.5141, 0.1941], ["Se", "4e", 0.2466, 0.6293, 0.496], ["Se", "4e", 0.2868, 0.2406, 0.8531], ["Se", "4e", 0.3997, 0.5393, 0.1376], ["Se", "4e", 0.4151, 0.5629, 0.6652]], "relaxed_in": "r²SCAN+rVV10", "before_relaxation": {"source": "a measured one from the Crystallography Open Database", "space_group": "P2_1/c", "cell": {"a": 11.669, "b": 9.844, "c": 8.917, "beta": 91.58}, "sites": [["K", "4e", 0.0602, 0.1973, 0.0443], ["K", "4e", 0.1959, 0.5581, 0.8718], ["Eu", "4e", 0.4838, 0.2337, 0.1029], ["Si", "4e", 0.2526, 0.0218, 0.7879], ["Se", "4e", 0.0742, 0.5159, 0.1947], ["Se", "4e", 0.2427, 0.622, 0.4944], ["Se", "4e", 0.2855, 0.2404, 0.8495], ["Se", "4e", 0.3977, 0.5405, 0.139], ["Se", "4e", 0.4063, 0.5638, 0.6556]]}}, "values": {"formation_energy_eV_per_atom": -1.283, "energy_above_hull_meV_per_atom": 21, "cohesive_energy_eV_per_atom": 3.79, "band_gap_eV": 0.43, "gap_is_direct": true, "least_direct_gap_eV": 0.43, "density_g_per_cm3": 4.33, "volume_Å3_per_atom": 27.83, "magnetic_order": "ferromagnetic", "kind_of_order_is_decided_in_this_method": false, "net_moment_μB_per_formula_unit": 7.0, "dimensions_of_bonding": 3, "is_polar": false, "nearest_neighbours_Å": {"Si–Se": 2.26, "Se–Se": 2.52, "Eu–Se": 3.04, "K–Se": 3.15}, "neighbours": {"K1": "8 Se at 3.21 to 3.93 Å, 1 Si at 3.64 Å and 1 K at 3.87 Å", "K2": "7 Se at 3.15 to 3.42 Å", "Eu": "9 Se at 3.04 to 3.39 Å", "Si": "4 Se (2 at 2.26, 1 at 2.28 and 1 at 2.32 Å) [SiSe₄ tetrahedron, angles 99 to 115°]", "Se1": "1 Si at 2.26 Å and 6 K at 3.24 to 3.75 Å", "Se2": "1 Si at 2.32 Å, 1 Se at 2.52 Å (Si–Se–Se 105°), 4 K at 3.33 to 3.93 Å and 1 Eu at 3.39 Å", "Se3": "1 Si at 2.26 Å, 2 Eu at 3.14 and 3.26 Å and 3 K (1 at 3.21, 1 at 3.26 and 1 at 3.90 Å)", "Se4": "1 Si at 2.28 Å, 1 Se at 2.91 Å, 3 Eu (1 at 3.20, 1 at 3.24 and 1 at 3.37 Å) and 1 K at 3.32 Å", "Se5": "2 Se at 2.52 and 2.91 Å, 3 Eu (1 at 3.04, 1 at 3.09 and 1 at 3.10 Å) and 1 K at 3.15 Å"}, "lowest_mixture_of_other_formulas": [{"formula": "K2SiSe4", "space_group": "P2_1/c", "share_of_atoms": 0.674, "formation_energy_eV_per_atom": -0.988, "structure_is_by_analogy": true}, {"formula": "KEu3Se4", "space_group": "P6_3/mmc", "share_of_atoms": 0.237, "formation_energy_eV_per_atom": -2.129, "structure_is_by_analogy": true}, {"formula": "Eu3Si2Se7", "space_group": "P3", "share_of_atoms": 0.089, "formation_energy_eV_per_atom": -1.503, "structure_is_from": "our own calculations"}], "energy_above_that_mixture_meV_per_atom": 21}, "measured": ["Measured at 171 K: a = 11.669 Å, b = 9.844 Å, c = 8.917 Å and β = 91.58° (Evenson and Dorhout, Inorganic Chemistry, 2001; COD 4319632). The relaxed volume is 2.1% smaller. In the measured cell, the relaxed fractional coordinates put every atom within 0.14 Å of its measured place. One Se atom's nearest Se in the measured crystal lies at 2.43 Å, and in the relaxed one those two lie 2.52 Å apart. Either the calculation or the measurement may be at fault, since published coordinates are often much less sure than the cell.", "Measured: band gap 2.0 eV (monoclinic).", "Measured: density 4.236 g/cm³ (monoclinic, 171 K, calculated from X-ray cell).", "Measured: volume 28.44 Å³/atom (171 K, diffraction)."], "notes_on_the_results": {"notes": ["DFT reaches this structure both by itself and after a learned potential has taken the relaxation's first steps. No distortion of lower symmetry was looked for, except any that an order of spins or orbitals brings, so the crystal may be unstable against one.", "The lowest orders that were compared lie within 1 meV per magnetic atom of each other, so in this method the crystal would order only below about 10 K, if at all, unless other pairs of spins couple more strongly.", "Through its 9 Se, Eu shares faces with 2 Eu, edges with 4 Eu and 2 Si, and corners with 2 Si. Through its 4 Se, Si shares edges with 2 Eu, and corners with 2 Eu. That count leaves out K.", "The formation energy is relative to bcc K, distorted bcc Eu (antiferromagnetic in r²SCAN+rVV10), diamond Si and trigonal Se.", "The relaxed crystal is itself among the listed phases, one from the Materials Project, and the Materials Project or the COD lists a sample in its space group.", "The magnetic order is undecided, since the lowest states are too close to rank with confidence.", "The band gap is direct, at a point near k = (0.3, 0, 0.25). Both edges of the gap belong to the majority spin. The valence bands are as high at the zone-boundary point k = (0.5, 0, 0), to within 0.01 eV. r²SCAN puts europium's filled 4f states too high, so the real gap may be much wider than r²SCAN's. Here k is in the reciprocal axes of the conventional cell."]}, "run_times": {"relaxation_and_ground_state": ["The learned potential PET-OMat, first guess at the structure, which DFT may not use (36 atoms): 8 s on 4 vCPUs (Intel Xeon).", "r²SCAN+rVV10 single point, 23 runs (spin-polarised): from 14 s (36 atoms, 12 k-points, light settings) to 3.6 min (36 atoms, 64 k-points) on 16 vCPUs, summing to 22 min.", "r²SCAN+rVV10 relaxation, 2 runs (36 atoms, spin-polarised): 2.9 min (12 k-points, 6 steps) and 6.1 min (24 k-points, 9 steps) on 16 vCPUs (Intel Xeon).", "r²SCAN+rVV10 single point with band energies, 3 runs (36 atoms, 54 k-points, spin-polarised): from 2.0 min (bands at 47 k-points) to 5.9 min (bands at 71 k-points) on 16 vCPUs, summing to 13 min.", "Together these used 12 vCPU-hours."]}}